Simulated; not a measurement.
{"formula": "Li2Pb2O3", "space_group": "P2_1/c", "property": "refractive index and optical absorption", "method": {"name": "r²SCAN+rVV10 by independent particles, moved to HSE06's gap, without excitons, local fields, phonons or spin–orbit coupling", "program": "dft", "known_error": "In our tests on 54 crystals with direct gaps over 1.2 eV, it missed the refractive index measured below the gap by 3% on average, while Abbe numbers were about a quarter too high, and absorption near the edge was often only half the measured."}, "notes": ["Local fields would lower the index and the absorption most for light polarised perpendicular to its layers. In our tests on four layered semiconductors, that index less the one within the layers was 0.2 to 0.6 too high, so a large birefringence may be half the real one, and a small one many times too small or of the wrong sign. If p, d or f levels of Pb form a band edge, spin–orbit coupling mixes them, which can brighten a weak or forbidden transition, though not one that parity forbids, and can shrink the spread between polarisations.", "The onsets share the error of HSE06's gap. In our tests on 150 semiconductors to which it gave 1 to 4 eV, HSE06 missed the measured gap by 0.3 eV on average, and was up to about 1 eV too narrow in ionic ones.", "Coordinates of k are in the reciprocal axes of the conventional cell.", "The remaining notes are on the crystal's structure and ground state.", "The gap in r²SCAN+rVV10 is typically 20 to 30% too narrow, by our tests."], "caution": "Some of these results are doubtful; see the notes after them.", "values": {"refractive_index_at_long_wavelengths": 2.15, "electronic_permittivity": 4.6, "refractive_index_at_589_nm": 2.27, "refractive_index_at_589_nm_by_polarisation": {"nearly perpendicular to the ab plane": 2.15, "at 7° from a": 2.3, "along b": 2.34}, "birefringence_at_long_wavelengths": 0.141, "birefringence_at_589_nm": 0.187, "abbe_number": 12, "onset_of_direct_absorption_at_1_per_μm_eV": 3.33, "onset_above_band_gap_eV": 0.4, "onset_of_direct_absorption_at_10_per_μm_eV": 3.58, "direct_absorption_at_589_nm_per_μm": 0, "efficiency_of_an_ideal_solar_cell_0.5_μm_thick_by_direct_absorption_percent": 2.0}, "structure": {"cell": {"a": 5.648, "b": 5.567, "c": 9.321, "beta": 126.14}, "sites": [["Li", "4e", 0.0863, 0.1417, 0.8477], ["Pb", "4e", 0.2811, 0.6825, 0.0614], ["O", "2a", 0, 0, 0], ["O", "4e", 0.0579, 0.5426, 0.1736]], "relaxed_in": "r²SCAN+rVV10", "starting_structure": "a calculated one from the Alexandria database"}, "ground_state": {"method": "r²SCAN+rVV10", "program": "dft", "energy_above_hull_meV_per_atom": 90, "magnetic_order": "none"}, "notes_on_the_results": {"notes": ["Every transition is moved up by 0.60 eV, which makes the least direct gap 3.20 eV, as in HSE06. The band gap in HSE06 is 2.93 eV, and without phonons nothing is absorbed between the two.", "The transition across r²SCAN+rVV10's least direct gap, at a point near k = (0.5, 0.36, 0.01), is weak: its Kane energy 2|p|²/m is 0.06 eV, as a mean over polarisations. The first transition at that point whose mean Kane energy is 1 eV or more lies 0.45 eV higher.", "Some polarisation reaches 1 per μm at 3.28 eV, and at 3.37 eV all of them do, a spread of 0.10 eV. The first polarisation lies at 14° from c and the last along b, 90° apart.", "Up to 10 eV, the mean ε₂, smoothed by 0.1 eV, has peaks of 4.1 at 3.9 eV and 6.4 at 6.2 eV.", "Sunlight (AM1.5G) offers 2.3 mA/cm² above the band gap of 2.93 eV, of which a film 500 nm thick on a mirror, with no reflection at its front, absorbs 0.8 by direct transitions. With only the radiative loss of a perfect absorber with that gap, a film's efficiency would be 2.0%.", "Spin–orbit coupling, which is left out, narrows the least direct gap by 0.09 eV, and may move the onsets by as much."]}, "run_times": {"this_property": ["HSE06 single point with band energies (14 atoms, 40 k-points, bands at 8 k-points): 30 s on 16 vCPUs (Intel Xeon).", "r²SCAN+rVV10 single point with independent-particle optics (14 atoms, 72 k-points, 36-point k-mesh for the optics, 101 bands, k·p interpolation between the k-points): 35 s on 4 vCPUs (Intel Xeon).", "r²SCAN+rVV10 single point with independent-particle optics (14 atoms, 72 k-points, 1 k-point for the optics, 25 empty bands): 31 s on 4 vCPUs (Intel Xeon).", "Together these used 12 vCPU-minutes."]}}